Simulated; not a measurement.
{"formula": "Nb4InGeC2", "space_group": "P-6m2", "property": "orbital make-up of the electronic states", "method": {"name": "r²SCAN, with Löwdin's projections of the states", "program": "our DFT code", "known_error": "In our tests on 61 crystals, our DFT code and VASP agreed within 0.05 eV on a centre and 1 point on a share nine times in ten, but another choice of orbitals often changes a share by 10 to 60% of itself, and typically moves a centre by 0.1 eV, or by 0.3 for an early metal's d and 0.7 for a metal's p."}, "notes": ["Our DFT code projects the states on free atoms' orbitals, made orthogonal by Löwdin's method, and our own script averages over energy, so counts and shares are approximate.", "A shell's centre is the mean energy of the middle 80% of its filled states, over all its element's atoms, and its marks are the means around their 10% and 90% points. Its count includes its share of the bonds, so a formally empty shell has one too.", "Energies are from the Fermi level, and states are counted down to −17 eV. A shell may have gaps between its marks, so its centre is a mean and needn't be a level. Weight in a distant band can pull a mark far out, and the centre too.", "Densities of states are of both spins, and are converged to about 5%, except beside narrow peaks and in dips. Those at the Fermi level are averaged over about 0.1 eV, so beside a steep edge they take in its tail.", "The rest of the states lies in shells that aren't named, such as most elements' outer s, or in no orbital, as between the atoms. Most metals' empty p shells aren't projected on, so their neighbours' counts and shares take in part of that weight.", "These states are calculated without spin–orbit coupling, which would split In 5p."], "values": {"filled_shells": {"Nb 4d": {"electrons_per_atom": 4.1, "centre_eV": -3.24, "lower_mark_eV": null, "upper_mark_eV": -0.6}, "In 5s": {"electrons_per_atom": 1.1, "centre_eV": -5.98, "lower_mark_eV": -8.7, "upper_mark_eV": -3.0}, "In 5p": {"electrons_per_atom": 2.1, "centre_eV": -3.21, "lower_mark_eV": -7.3, "upper_mark_eV": -1.4}, "Ge 4s": {"electrons_per_atom": 1.3, "centre_eV": -9.06, "lower_mark_eV": -10.7, "upper_mark_eV": -5.6}, "Ge 4p": {"electrons_per_atom": 2.8, "centre_eV": -3.26, "lower_mark_eV": -6.6, "upper_mark_eV": -1.0}, "C 2p": {"electrons_per_atom": 3.1, "centre_eV": -4.71, "lower_mark_eV": -6.0, "upper_mark_eV": -3.3}}, "states_at_the_fermi_level_per_eV_per_atom": 0.41, "mean_states_per_eV_per_atom_in_ranges_from_the_fermi_level": {"−1.5 to 0 eV": 0.38, "−0.3 to 0 eV": 0.46, "0 to 0.3 eV": 0.45, "0 to 1.5 eV": 0.5}, "shares_at_the_fermi_level_percent": {"Nb 4d": 75, "Ge 4p": 10, "C 2p": 5, "In 5p": 5, "In 5s": 1, "Ge 4s": 1, "the rest": 3}, "states_at_the_fermi_level_per_eV_per_atom_of_its_element": {"Nb 4d": 0.62, "In 5s": 0.031, "In 5p": 0.16, "Ge 4s": 0.029, "Ge 4p": 0.32, "C 2p": 0.089}}, "structure": {"cell": {"a": 3.221, "c": 13.45}, "sites": [["Nb", "2g", 0, 0, 0.3532], ["Nb", "2h", "1/3", "2/3", 0.1782], ["In", "1a", 0, 0, 0], ["Ge", "1d", "1/3", "2/3", 0.5], ["C", "2i", "2/3", "1/3", 0.2643]], "relaxed_in": "r²SCAN", "starting_structure": "a calculated one from the Open Quantum Materials Database"}, "ground_state": {"method": "r²SCAN", "program": "our DFT code", "energy_above_hull_meV_per_atom": 33, "magnetic_order": "none"}, "notes_on_the_results": {"notes": ["Part of Nb 4d lies far down, among the s bands, which pull its lower mark down to −8.0 eV, so that isn't given as a value.", "Within 1.5 eV of the Fermi level the density of states, per eV and atom and averaged over about 0.1 eV, is highest (0.59) at +1.35 eV. Within 1.5 eV of the Fermi level it is lowest (0.26) at −1.40 eV."]}, "run_times": {"this_property": ["Our DFT code, r²SCAN single point with density of states (8 atoms, 507 k-points, 2,645-point k-mesh for the density of states): 44 s on 4 vCPUs (AMD EPYC)."]}}